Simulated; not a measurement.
{"formula": "Sr2Pt4Zn3Ga", "space_group": "P-4m2", "property": "electric field gradients and quadrupole couplings", "method": {"name": "r²SCAN", "program": "our DFT code", "known_error": "These runs use's own PAW data, which differ from the ground state's."}, "notes": ["The gradients are for atoms at rest. Vzz is the tensor's principal value of largest size. A coupling is the size of eQVzz/h, for the isotope's tabulated quadrupole moment Q (Stone, IAEA, INDC(NDS)-0833, 2021). A site's number counts its element's sites in the structure's order.", "Spin–orbit coupling is left out, which can move the gradients at and beside Pt. In our tests it moved some heavy elements' by next to nothing, and Bi's in Bi₂Se₃ by over half."], "caution": "Some of these results are doubtful; see the notes after them.", "structure": {"cell": {"a": 4.322, "c": 10.426}, "sites": [["Sr", "2g", 0, 0.5, 0.2417], ["Pt", "1a", 0, 0, 0], ["Pt", "1b", 0.5, 0.5, 0], ["Pt", "2g", 0, 0.5, 0.6274], ["Zn", "1c", 0.5, 0.5, 0.5], ["Zn", "2g", 0, 0.5, 0.8703], ["Ga", "1d", 0, 0, 0.5]], "relaxed_in": "r²SCAN", "starting_structure": "a calculated one from the Alexandria database"}, "values": {"sites": {"Sr": {"Vzz_1e21_V_per_m2": -0.83, "asymmetry": 0.23, "isotope": "87Sr", "quadrupole_coupling_size_MHz": 6.12, "highest_NQR_line_MHz": 1.02}, "Pt1": {"Vzz_1e21_V_per_m2": 21.4, "asymmetry": 0.0, "Vzz_axis": "along c"}, "Pt2": {"Vzz_1e21_V_per_m2": 21.6, "asymmetry": 0.0, "Vzz_axis": "along c"}, "Pt3": {"Vzz_1e21_V_per_m2": -12.4, "asymmetry": 0.41, "Vzz_axis": "along c (towards a neighbouring Zn)"}, "Zn1": {"Vzz_1e21_V_per_m2": 1.98, "asymmetry": 0.0, "isotope": "67Zn", "quadrupole_coupling_size_MHz": 5.84, "highest_NQR_line_MHz": 1.75}, "Zn2": {"Vzz_1e21_V_per_m2": -4.74, "asymmetry": 0.01, "isotope": "67Zn", "quadrupole_coupling_size_MHz": 14.0, "highest_NQR_line_MHz": 4.2}, "Ga": {"Vzz_1e21_V_per_m2": 0.22, "asymmetry": 0.0, "isotope": "69Ga", "quadrupole_coupling_size_MHz": 0.921, "highest_NQR_line_MHz": 0.46}}}, "ground_state": {"method": "r²SCAN", "program": "our DFT code", "energy_above_hull_meV_per_atom": 11, "magnetic_order": "none"}, "repeats": [{"of": "a calculation of field gradients", "report": ["Electric field gradients at Pt, by VASP in r²SCAN, for the crystal at rest. Vzz is the tensor's principal value of largest size, in 10²¹ V/m², and η its asymmetry. Every atom is held where it was in our DFT code's calculation of the field gradients.", "Pt1: Vzz = +27.2 along c and η = 0.", "Pt2: Vzz = +27.5 along c and η = 0.", "Pt3: Vzz = −14.7 along c (towards a neighbouring Zn) and η = 0.61.", "Of these sites Pt2 counts, since its gradient is the largest.", "Vzz at other sites: Sr −0.90, Zn1 +1.79, Zn2 −4.12, Ga +0.22.", "Spin–orbit coupling is left out, which can move the gradients at and beside Pt.", "The number of sites follows from the structure, which the repeat holds, so it isn't checked.", "In our repeats of about 150 crystals, VASP's gradients of over 10²¹ V/m² at Os to Hg differed in size from those of our DFT code by a median 19%, and were the larger four times in five."]}], "notes_on_the_results": {"notes": ["By Löwdin's projections in our DFT code, Pt1's d orbitals hold 9.26 electrons, and dxy + dx²−y² − (dxz + dyz)/2 − dz² is −0.07, with z along the axis of Vzz; Pt2's d orbitals hold 9.26 electrons, and dxy + dx²−y² − (dxz + dyz)/2 − dz² is −0.08, with z along the axis of Vzz; Pt3's d orbitals hold 9.22 electrons, and dxy + dx²−y² − (dxz + dyz)/2 − dz² is −0.01, with z along the axis of Vzz. These counts move charge from anions to cations, so they compare only between sites with like neighbours, and to about 0.03 electron. A positive imbalance makes Vzz more positive, but uneven p orbitals, which aren't counted, often outweigh it.", "The gradient at Pt1, Pt2 and Pt3 is what is left of large parts that cancel.", "At Sr, Zn1, Zn2 and Ga, a coarser mesh of k-points may change the gradient by up to a quarter, or by 0.04 × 10²¹ V/m² where it is small.", "We haven't compared a gradient at Pt1, Pt2 and Pt3 with measurement, so the known error doesn't cover it."]}, "run_times": {"this_property": ["Our DFT code, r²SCAN single point with electric field gradients (10 atoms, 2,000 k-points): 2.4 min on 4 vCPUs (Intel Xeon).", "Our DFT code, r²SCAN single point with electric field gradients on a coarser k-mesh as a check (10 atoms, 968 k-points): 55 s on 4 vCPUs (Intel Xeon).", "Our DFT code, r²SCAN single point (10 atoms, 432 k-points): 45 s on 4 vCPUs (AMD EPYC).", "Together these used 16 vCPU-minutes."]}}